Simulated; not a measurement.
{"formula": "Cs2LiScBi2", "space_group": "Ibam", "property": "orbital make-up of the electronic states", "method": {"name": "r²SCAN+rVV10, with Löwdin's projections of the states", "program": "our DFT code", "known_error": "In our tests on 61 crystals, our DFT code and VASP agreed within 0.05 eV on a centre and 1 point on a share nine times in ten, but another choice of orbitals often changes a share by 10 to 60% of itself, and typically moves a centre by 0.1 eV, or by 0.3 for an early metal's d and 0.7 for a metal's p."}, "notes": ["Our DFT code projects the states on free atoms' orbitals, made orthogonal by Löwdin's method, and our own script averages over energy, so counts and shares are approximate.", "A shell's centre is the mean energy of the middle 80% of its filled states, over all its element's atoms, and its marks are the means around their 10% and 90% points. Its count includes its share of the bonds, so a formally empty shell has one too.", "Energies are from the valence-band top, and states are counted down to −17 eV. A shell may have gaps between its marks, so its centre is a mean and needn't be a level. Weight in a distant band can pull a mark far out, and the centre too.", "The shares of the highest filled and the lowest empty state are means over any states that are degenerate with them. Those within 0.3 eV can differ, since a flatter band nearby can outweigh that state.", "The rest of the states lies in shells that aren't named, such as most elements' outer s, or in no orbital, as between the atoms. Most metals' empty p shells aren't projected on, so their neighbours' counts and shares take in part of that weight.", "The empty d shell of Cs isn't projected on, so the other atoms' shares take in part of that weight.", "The d shell of Sc is wide enough to take in part of the neighbours' states, so its weight in the filled states can be too high.", "These states are calculated without spin–orbit coupling, which would split Bi 6p and Cs 5p.", "The remaining notes are on the crystal's structure and ground state.", "With spin–orbit coupling a gap in r²SCAN+rVV10 is usually too narrow, so it needn't be nearer the real one than the gap without."], "caution": "The crystal's structure or ground state is in some doubt; see the notes after the results.", "values": {"filled_shells": {"Cs 5p": {"electrons_per_atom": 6.0, "centre_eV": -9.63, "lower_mark_eV": -10.2, "upper_mark_eV": -9.3}, "Sc 3d": {"electrons_per_atom": 1.6, "centre_eV": -1.15, "lower_mark_eV": null, "upper_mark_eV": -0.7}, "Bi 6s": {"electrons_per_atom": 1.7, "centre_eV": -9.89, "lower_mark_eV": -10.5, "upper_mark_eV": -9.2}, "Bi 6p": {"electrons_per_atom": 4.5, "centre_eV": -1.26, "lower_mark_eV": -2.3, "upper_mark_eV": -0.6}}, "shares_within_0.3_eV_of_the_valence_band_top_percent": {"Bi 6p": 87, "Sc 3d": 6, "the rest": 7}, "shares_within_0.3_eV_of_the_conduction_band_bottom_percent": {"Sc 3d": 80, "Bi 6p": 3, "Bi 6s": 1, "the rest": 16}, "shares_of_the_highest_filled_state_percent": {"Bi 6p": 93, "Sc 3d": 1, "the rest": 6}, "shares_of_the_lowest_empty_state_percent": {"Sc 3d": 78, "Bi 6p": 6, "Bi 6s": 1, "the rest": 15}}, "structure": {"cell": {"a": 7.259, "b": 17.341, "c": 7.276}, "sites": [["Cs", "8j", 0.2233, 0.1783, 0], ["Li", "4a", 0, 0, 0.25], ["Sc", "4b", 0.5, 0, 0.25], ["Bi", "8j", 0.2371, 0.4123, 0]], "relaxed_in": "r²SCAN+rVV10", "starting_structure": "a calculated one from the Alexandria database"}, "ground_state": {"method": "r²SCAN+rVV10", "program": "our DFT code", "energy_above_hull_meV_per_atom": 0, "magnetic_order": "none"}, "notes_on_the_results": {"notes": ["Part of Sc 3d lies far down, among the s bands, which pull its lower mark down to −4.7 eV, so that isn't given as a value.", "The highest energy at which Cs 5p holds most of the states is −9.17 eV, and the next band begins 6.65 eV above that.", "The remaining notes are on the crystal's structure and ground state.", "Spin–orbit coupling narrows the gap in r²SCAN+rVV10 little, if at all. In our tests on such compounds of Pb, Bi or Po, that gap was typically 20 to 30% narrower than HSE06's, which may itself be too wide."]}, "run_times": {"this_property": ["Our DFT code, r²SCAN+rVV10 single point with density of states (12 atoms, 4×4×4 k-mesh, 9×9×9 k-mesh for the density of states): 56 s on 16 vCPUs (AMD EPYC)."]}}